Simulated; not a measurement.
{"formula": "K2YNb5O15", "space_group": "Cmmm", "property": "Bader charges", "method": {"name": "r²SCAN, with Bader's analysis of the density", "program": "our DFT code", "known_error": "In our tests on over 100 crystals, our DFT code's and VASP's mean charges of an element differed by 0.01 e in the median, and by about 0.3 e at most, in perchlorates, where our DFT code's match a calculation with all the electrons."}, "notes": ["Sites are numbered by element in the order of the structure's list, and are given only where an element's atoms differ by 0.05 e or more.", "A Bader charge is not an oxidation state: in a salt it's usually smaller, and in an alloy it also counts how the atoms share the space.", "Our own script averages the atoms' charges, and gives any maximum of the density on a bond between two like atoms of a non-metal or metalloid to those atoms.", "The remaining notes are on the crystal's structure and ground state.", "The gap in r²SCAN is typically 20 to 30% too narrow, by our tests."], "values": {"mean_charges_e": {"K": 0.88, "Y": 2.29, "Nb": 2.91, "O": -1.24}, "charges_of_unlike_sites_e": {"O1": -1.19, "O2": -1.22, "O3": -1.33, "O4": -1.26, "O5": -1.26, "O6": -1.2}, "mean_basin_volumes_Å3": {"K": 19.1, "Y": 12.0, "Nb": 9.0, "O": 14.2}}, "structure": {"cell": {"a": 10.312, "b": 15.271, "c": 3.918}, "sites": [["K", "4i", 0, 0.2995, 0], ["Y", "2a", 0, 0, 0], ["Nb", "2c", 0.5, 0, 0.5], ["Nb", "8q", 0.1891, 0.1296, 0.5], ["O", "2b", 0.5, 0, 0], ["O", "4f", 0.25, 0.25, 0.5], ["O", "4h", 0.128, 0, 0.5], ["O", "4j", 0, 0.1617, 0.5], ["O", "8p", 0.1639, 0.1162, 0], ["O", "8q", 0.1346, 0.4073, 0.5]], "relaxed_in": "r²SCAN", "starting_structure": "a calculated one from the Materials Project"}, "ground_state": {"method": "r²SCAN", "program": "our DFT code", "energy_above_hull_meV_per_atom": 17, "magnetic_order": "none"}, "run_times": {"this_property": ["Our DFT code, r²SCAN single point with Bader charges (23 atoms, 120 k-points): 28 s on 4 vCPUs (AMD EPYC)."]}}